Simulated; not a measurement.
{"formula": "Mg3Fe3(PO4)4", "space_group": "P1", "property": "infrared spectrum", "method": {"name": "r²SCAN+U (U = 2.5 eV on Fe), from the harmonic vibrations at Γ and the Born charges, with those charges from Berry phases, and with the electronic permittivity in HSE06", "program": "dft", "known_error": "In our tests of r²SCAN on 200 measured infrared and Raman lines of 41 crystals, half of the frequencies were within 1.6% and nine in ten within 7%, soft ones worst, but no intensity was compared with a measurement; none of those tests was on a magnet."}, "notes": ["In our tests HSE06's electronic permittivity was 5% below the measured one in MnO, and 7 to 25% below PBEsol+U's in four oxides.", "By symmetry, the optical modes are 75A, seen in both Raman and infrared spectra.", "Only a few kinds of bond are examined in naming a mode's motion, so it may also stretch others.", "The lines are at their harmonic, transverse frequencies. Stability away from Γ wasn't calculated. Intensities are areas, averaged over directions and for a mole of the formula as it's written. A relative one has the largest as 100. Only the main shares of the kinetic energy are given.", "The remaining notes are on the crystal's structure and ground state.", "In our tests on oxides, the gap in r²SCAN with a U missed measured ones by 0.5 eV on average, and was about as often too wide as too narrow.", "r²SCAN+U can choose the wrong magnetic order, or give one to a crystal that really has none."], "caution": "Some of these results are doubtful; see the notes after them.", "values": {"infrared_active_lines": 75, "strongest_line_cm-1": 1052, "its_intensity_km_per_mol": 2380, "total_intensity_km_per_mol": 16371, "highest_polar_longitudinal_frequency_cm-1": 1172, "lines": [{"frequency_cm-1": 89, "symmetry": "A", "relative_intensity": 0, "raman_active": true, "kinetic_energy": "O 48%, Fe 34%"}, {"frequency_cm-1": 101, "symmetry": "A", "relative_intensity": 0, "raman_active": true, "kinetic_energy": "Fe 49%, O 36%"}, {"frequency_cm-1": 106, "symmetry": "A", "relative_intensity": 0, "raman_active": true, "kinetic_energy": "O 51%, Fe 23%, P 15%"}, {"frequency_cm-1": 116, "symmetry": "A", "relative_intensity": 0, "raman_active": true, "kinetic_energy": "Fe 46%, O 37%"}, {"frequency_cm-1": 118, "symmetry": "A", "relative_intensity": 0, "raman_active": true, "kinetic_energy": "O 53%, Fe 29%"}, {"frequency_cm-1": 129, "symmetry": "A", "relative_intensity": 1, "raman_active": true, "kinetic_energy": "Fe 51%, O 27%"}, {"frequency_cm-1": 143, "symmetry": "A", "relative_intensity": 0, "raman_active": true, "kinetic_energy": "O 61%, Fe 26%"}, {"frequency_cm-1": 144, "symmetry": "A", "relative_intensity": 0, "raman_active": true, "kinetic_energy": "O 58%, Fe 20%"}, {"frequency_cm-1": 151, "symmetry": "A", "relative_intensity": 0, "raman_active": true, "kinetic_energy": "O 78%", "motion": "turns PO₄ groups"}, {"frequency_cm-1": 157, "symmetry": "A", "relative_intensity": 0, "raman_active": true, "kinetic_energy": "O 88%", "motion": "turns PO₄ groups"}, {"frequency_cm-1": 159, "symmetry": "A", "relative_intensity": 0, "raman_active": true, "kinetic_energy": "O 42%, Fe 37%"}, {"frequency_cm-1": 181, "symmetry": "A", "relative_intensity": 1, "raman_active": true, "kinetic_energy": "O 70%, Fe 18%"}, {"frequency_cm-1": 195, "symmetry": "A", "relative_intensity": 0, "raman_active": true, "kinetic_energy": "O 58%, Fe 18%"}, {"frequency_cm-1": 198, "symmetry": "A", "relative_intensity": 0, "raman_active": true, "kinetic_energy": "O 51%, Fe 23%, P 19%"}, {"frequency_cm-1": 205, "symmetry": "A", "relative_intensity": 2, "raman_active": true, "kinetic_energy": "O 67%, P 22%", "motion": "shifts PO₄ groups"}, {"frequency_cm-1": 214, "symmetry": "A", "relative_intensity": 0, "raman_active": true, "kinetic_energy": "O 41%, Mg 29%, P 17%"}, {"frequency_cm-1": 223, "symmetry": "A", "relative_intensity": 0, "raman_active": true, "kinetic_energy": "O 38%, Mg 34%, Fe 20%"}, {"frequency_cm-1": 230, "symmetry": "A", "relative_intensity": 0, "raman_active": true, "kinetic_energy": "Mg 44%, O 35%"}, {"frequency_cm-1": 232, "symmetry": "A", "relative_intensity": 0, "raman_active": true, "kinetic_energy": "O 70%"}, {"frequency_cm-1": 239, "symmetry": "A", "relative_intensity": 7, "raman_active": true, "kinetic_energy": "O 41%, Fe 25%, Mg 25%"}, {"frequency_cm-1": 243, "symmetry": "A", "relative_intensity": 6, "raman_active": true, "kinetic_energy": "O 66%, Fe 19%"}, {"frequency_cm-1": 251, "symmetry": "A", "relative_intensity": 9, "raman_active": true, "kinetic_energy": "O 53%, Mg 20%, Fe 19%"}, {"frequency_cm-1": 254, "symmetry": "A", "relative_intensity": 4, "raman_active": true, "kinetic_energy": "O 38%, Mg 38%, Fe 18%"}, {"frequency_cm-1": 262, "symmetry": "A", "relative_intensity": 17, "raman_active": true, "kinetic_energy": "O 41%, Mg 37%, Fe 17%"}, {"frequency_cm-1": 273, "symmetry": "A", "relative_intensity": 10, "raman_active": true, "kinetic_energy": "O 55%, Mg 23%, Fe 20%"}, {"frequency_cm-1": 276, "symmetry": "A", "relative_intensity": 0, "raman_active": true, "kinetic_energy": "O 65%, Fe 15%"}, {"frequency_cm-1": 284, "symmetry": "A", "relative_intensity": 2, "raman_active": true, "kinetic_energy": "O 58%, Mg 23%, Fe 15%"}, {"frequency_cm-1": 294, "symmetry": "A", "relative_intensity": 3, "raman_active": true, "kinetic_energy": "O 54%, Fe 31%"}, {"frequency_cm-1": 299, "symmetry": "A", "relative_intensity": 5, "raman_active": true, "kinetic_energy": "O 63%, Mg 17%, Fe 16%"}, {"frequency_cm-1": 305, "symmetry": "A", "relative_intensity": 11, "raman_active": true, "kinetic_energy": "O 46%, Mg 35%"}, {"frequency_cm-1": 312, "symmetry": "A", "relative_intensity": 15, "raman_active": true, "kinetic_energy": "O 53%, Mg 26%"}, {"frequency_cm-1": 319, "symmetry": "A", "relative_intensity": 6, "raman_active": true, "kinetic_energy": "O 50%, Fe 37%"}, {"frequency_cm-1": 328, "symmetry": "A", "relative_intensity": 9, "raman_active": true, "kinetic_energy": "O 60%, Fe 24%"}, {"frequency_cm-1": 330, "symmetry": "A", "relative_intensity": 1, "raman_active": true, "kinetic_energy": "O 72%"}, {"frequency_cm-1": 337, "symmetry": "A", "relative_intensity": 5, "raman_active": true, "kinetic_energy": "O 61%, Mg 27%"}, {"frequency_cm-1": 359, "symmetry": "A", "relative_intensity": 11, "raman_active": true, "kinetic_energy": "Mg 53%, O 36%"}, {"frequency_cm-1": 384, "symmetry": "A", "relative_intensity": 9, "raman_active": true, "kinetic_energy": "Mg 59%, O 33%", "motion": "stretches Mg–O"}, {"frequency_cm-1": 388, "symmetry": "A", "relative_intensity": 11, "raman_active": true, "kinetic_energy": "Mg 70%, O 26%", "motion": "stretches Mg–O"}, {"frequency_cm-1": 401, "symmetry": "A", "relative_intensity": 16, "raman_active": true, "kinetic_energy": "Mg 51%, O 45%"}, {"frequency_cm-1": 449, "symmetry": "A", "relative_intensity": 0, "raman_active": true, "kinetic_energy": "O 86%", "motion": "bends PO₄ groups"}, {"frequency_cm-1": 451, "symmetry": "A", "relative_intensity": 5, "raman_active": true, "kinetic_energy": "O 83%", "motion": "bends PO₄ groups"}, {"frequency_cm-1": 457, "symmetry": "A", "relative_intensity": 2, "raman_active": true, "kinetic_energy": "O 86%", "motion": "bends PO₄ groups"}, {"frequency_cm-1": 463, "symmetry": "A", "relative_intensity": 7, "raman_active": true, "kinetic_energy": "O 81%", "motion": "bends PO₄ groups"}, {"frequency_cm-1": 479, "symmetry": "A", "relative_intensity": 0, "raman_active": true, "kinetic_energy": "O 88%", "motion": "bends PO₄ groups"}, {"frequency_cm-1": 483, "symmetry": "A", "relative_intensity": 0, "raman_active": true, "kinetic_energy": "O 91%", "motion": "bends PO₄ groups"}, {"frequency_cm-1": 498, "symmetry": "A", "relative_intensity": 1, "raman_active": true, "kinetic_energy": "O 86%", "motion": "bends PO₄ groups"}, {"frequency_cm-1": 507, "symmetry": "A", "relative_intensity": 3, "raman_active": true, "kinetic_energy": "O 81%", "motion": "bends PO₄ groups"}, {"frequency_cm-1": 554, "symmetry": "A", "relative_intensity": 3, "raman_active": true, "kinetic_energy": "O 67%, P 31%", "motion": "bends PO₄ groups"}, {"frequency_cm-1": 558, "symmetry": "A", "relative_intensity": 5, "raman_active": true, "kinetic_energy": "O 66%, P 31%", "motion": "bends PO₄ groups"}, {"frequency_cm-1": 560, "symmetry": "A", "relative_intensity": 0, "raman_active": true, "kinetic_energy": "O 67%, P 30%", "motion": "bends PO₄ groups"}, {"frequency_cm-1": 568, "symmetry": "A", "relative_intensity": 11, "raman_active": true, "kinetic_energy": "O 68%, P 26%", "motion": "bends PO₄ groups"}, {"frequency_cm-1": 596, "symmetry": "A", "relative_intensity": 24, "raman_active": true, "kinetic_energy": "O 71%, P 24%", "motion": "bends PO₄ groups"}, {"frequency_cm-1": 598, "symmetry": "A", "relative_intensity": 20, "raman_active": true, "kinetic_energy": "O 69%, P 28%", "motion": "bends PO₄ groups"}, {"frequency_cm-1": 608, "symmetry": "A", "relative_intensity": 0, "raman_active": true, "kinetic_energy": "O 78%, P 19%", "motion": "bends PO₄ groups"}, {"frequency_cm-1": 609, "symmetry": "A", "relative_intensity": 3, "raman_active": true, "kinetic_energy": "O 72%, P 25%", "motion": "bends PO₄ groups"}, {"frequency_cm-1": 613, "symmetry": "A", "relative_intensity": 0, "raman_active": true, "kinetic_energy": "O 84%", "motion": "bends PO₄ groups"}, {"frequency_cm-1": 625, "symmetry": "A", "relative_intensity": 7, "raman_active": true, "kinetic_energy": "O 76%, P 19%", "motion": "bends PO₄ groups"}, {"frequency_cm-1": 629, "symmetry": "A", "relative_intensity": 3, "raman_active": true, "kinetic_energy": "O 77%, P 16%", "motion": "bends PO₄ groups"}, {"frequency_cm-1": 641, "symmetry": "A", "relative_intensity": 0, "raman_active": true, "kinetic_energy": "O 74%, P 19%", "motion": "bends PO₄ groups"}, {"frequency_cm-1": 953, "symmetry": "A", "relative_intensity": 19, "raman_active": true, "kinetic_energy": "O 85%", "motion": "stretches P–O"}, {"frequency_cm-1": 959, "symmetry": "A", "relative_intensity": 7, "raman_active": true, "kinetic_energy": "O 84%, P 16%", "motion": "stretches P–O"}, {"frequency_cm-1": 966, "symmetry": "A", "relative_intensity": 6, "raman_active": true, "kinetic_energy": "O 89%", "motion": "stretches P–O"}, {"frequency_cm-1": 974, "symmetry": "A", "relative_intensity": 2, "raman_active": true, "kinetic_energy": "O 95%", "motion": "stretches P–O symmetrically"}, {"frequency_cm-1": 1012, "symmetry": "A", "relative_intensity": 91, "raman_active": true, "kinetic_energy": "O 63%, P 36%", "motion": "stretches P–O antisymmetrically"}, {"frequency_cm-1": 1016, "symmetry": "A", "relative_intensity": 4, "raman_active": true, "kinetic_energy": "O 76%, P 24%", "motion": "stretches P–O"}, {"frequency_cm-1": 1025, "symmetry": "A", "relative_intensity": 29, "raman_active": true, "kinetic_energy": "O 66%, P 34%", "motion": "stretches P–O antisymmetrically"}, {"frequency_cm-1": 1033, "symmetry": "A", "relative_intensity": 6, "raman_active": true, "kinetic_energy": "O 61%, P 39%", "motion": "stretches P–O antisymmetrically"}, {"frequency_cm-1": 1040, "symmetry": "A", "relative_intensity": 54, "raman_active": true, "kinetic_energy": "O 62%, P 38%", "motion": "stretches P–O antisymmetrically"}, {"frequency_cm-1": 1044, "symmetry": "A", "relative_intensity": 57, "raman_active": true, "kinetic_energy": "O 60%, P 40%", "motion": "stretches P–O antisymmetrically"}, {"frequency_cm-1": 1052, "symmetry": "A", "relative_intensity": 100, "raman_active": true, "kinetic_energy": "O 61%, P 39%", "motion": "stretches P–O antisymmetrically"}, {"frequency_cm-1": 1065, "symmetry": "A", "relative_intensity": 29, "raman_active": true, "kinetic_energy": "O 58%, P 42%", "motion": "stretches P–O antisymmetrically"}, {"frequency_cm-1": 1071, "symmetry": "A", "relative_intensity": 16, "raman_active": true, "kinetic_energy": "O 61%, P 38%", "motion": "stretches P–O antisymmetrically"}, {"frequency_cm-1": 1079, "symmetry": "A", "relative_intensity": 2, "raman_active": true, "kinetic_energy": "O 61%, P 39%", "motion": "stretches P–O antisymmetrically"}, {"frequency_cm-1": 1091, "symmetry": "A", "relative_intensity": 3, "raman_active": true, "kinetic_energy": "O 61%, P 39%", "motion": "stretches P–O antisymmetrically"}, {"frequency_cm-1": 1128, "symmetry": "A", "relative_intensity": 0, "raman_active": true, "kinetic_energy": "O 61%, P 39%", "motion": "stretches P–O antisymmetrically"}]}, "structure": {"cell": {"a": 5.141, "b": 7.62, "c": 8.31, "alpha": 90.2, "beta": 90.29, "gamma": 94.63}, "sites": [["Mg", "1a", 0, 0, 0], ["Mg", "1a", 0.0946, 0.1108, 0.6477], ["Mg", "1a", 0.503, 0.4981, 0.5016], ["Fe", "1a", 0.4134, 0.377, 0.1477], ["Fe", "1a", 0.5943, 0.6167, 0.8557], ["Fe", "1a", 0.9155, 0.8812, 0.3553], ["P", "1a", 0.0415, 0.6985, 0.6935], ["P", "1a", 0.4651, 0.7986, 0.1927], ["P", "1a", 0.5381, 0.1983, 0.8059], ["P", "1a", 0.9672, 0.2989, 0.3121], ["O", "1a", 0.0483, 0.2378, 0.1423], ["O", "1a", 0.0621, 0.8596, 0.5821], ["O", "1a", 0.1823, 0.4389, 0.3639], ["O", "1a", 0.2008, 0.8801, 0.1949], ["O", "1a", 0.3067, 0.6189, 0.6949], ["O", "1a", 0.3148, 0.0645, 0.8587], ["O", "1a", 0.4469, 0.2593, 0.6385], ["O", "1a", 0.4419, 0.6381, 0.0792], ["O", "1a", 0.5633, 0.3557, 0.9238], ["O", "1a", 0.5517, 0.7422, 0.363], ["O", "1a", 0.6812, 0.9345, 0.1361], ["O", "1a", 0.7001, 0.3762, 0.3096], ["O", "1a", 0.8011, 0.1165, 0.8016], ["O", "1a", 0.8254, 0.5621, 0.6365], ["O", "1a", 0.958, 0.7555, 0.8642], ["O", "1a", 0.9537, 0.1434, 0.4302]], "relaxed_in": "r²SCAN+U (U = 2.5 eV on Fe)", "starting_structure": "a calculated one from the Materials Project"}, "ground_state": {"method": "r²SCAN+U", "program": "dft", "energy_above_hull_meV_per_atom": 7, "magnetic_order": "ferrimagnetic", "kind_of_order_is_decided_in_this_method": false}, "notes_on_the_results": {"notes": ["The second strongest line, at 1012 cm⁻¹, is 91% as strong as the strongest, so a small error could make them change places.", "The Born charges, as means over directions and each element's atoms, are 2.20 for Mg, 2.15 for Fe, 3.43 for P and −1.67 for O. A line's dipole needn't follow from the mean Born charges, since their principal values run from −2.90 to −0.97 for O.", "The remaining notes are on the crystal's structure and ground state.", "The magnetic order is undecided, since the lowest states are too close to rank with confidence."]}, "run_times": {"this_property": ["r²SCAN+U finite-difference Γ-point phonons with their ground state (26 atoms, 32 k-points, spin-polarised): 23 min on 16 vCPUs (AMD EPYC).", "r²SCAN+U single point with Berry-phase polarisation, 157 runs (26 atoms, 45 k-points, spin-polarised): 14 to 54 s each on 16 vCPUs, summing to 58 min.", "HSE06 single point (26 atoms, 8 k-points, spin-polarised): 3.5 min on 16 vCPUs (AMD EPYC).", "HSE06 DFPT permittivity and Born charges with their ground state (26 atoms, 8 k-points, further k-points of its own for the field's response, spin-polarised): 7.1 min on 16 vCPUs (AMD EPYC).", "Together these used 24 vCPU-hours."]}}